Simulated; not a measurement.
{"material": "amorphous Sb₄₀Se₄₇S₁₃", "nominal_atomic_percent": {"S": 13.0, "Sb": 40.0, "Se": 47.0}, "how_its_cells_were_made": "A learned potential (a NEP) cooled 6 melts of about 100 atoms (starting temperature 1200 K) at 0.7 to 2.1 K/ps, under 0.3 GPa, and another, PET-MAD, annealed them. VASP, in r²SCAN+rVV10 without spin, then relaxed each glass's atoms and volume at 0 K. The melts were cooled under a load, which was chosen to bring six trial glasses near their measured densities. So fast a quench leaves more disorder than a real glass has, and the composition may really crystallise or unmix.", "cell": "Number 2 of 6. One cell's values scatter about the glass's.", "atoms_in_the_cell": {"S": 13, "Sb": 40, "Se": 47}, "structure": {"method": "A learned potential's quench, last relaxed in r²SCAN+rVV10 by our DFT code.", "cubic_cell_side_angstrom": 14.358, "positions_angstrom": {"S": [[0.98, 12.91, 0.4], [2.92, 0.51, 12.25], [1.78, 8.69, 2.78], [7.35, 4.95, 2.0], [8.61, 2.57, 10.29], [12.79, 7.82, 6.87], [6.7, 5.57, 9.08], [3.65, 11.5, 2.41], [11.98, 1.59, 0.3], [4.65, 2.55, 1.23], [4.47, 2.79, 6.61], [3.19, 5.77, 9.75], [6.08, 8.39, 6.84]], "Sb": [[10.88, 0.86, 5.14], [12.61, 13.05, 8.73], [1.67, 7.51, 8.79], [5.58, 13.39, 10.03], [2.22, 2.61, 1.4], [9.52, 12.7, 10.86], [6.92, 2.26, 11.98], [0.85, 1.81, 12.15], [13.23, 2.63, 8.83], [7.77, 13.25, 3.76], [13.4, 0.76, 2.1], [11.74, 6.97, 12.98], [9.84, 11.32, 0.51], [7.99, 6.95, 7.32], [5.82, 11.27, 1.03], [10.92, 7.99, 9.2], [9.41, 4.09, 4.79], [3.03, 14.29, 0.27], [1.84, 6.28, 2.24], [12.1, 5.54, 6.48], [7.47, 7.99, 3.31], [7.51, 8.17, 13.81], [8.83, 4.74, 14.34], [8.43, 5.44, 10.75], [12.82, 3.91, 0.5], [2.11, 10.69, 0.05], [13.46, 11.42, 3.5], [1.6, 12.31, 6.27], [0.34, 8.12, 5.17], [4.56, 7.4, 10.96], [5.06, 5.09, 1.12], [2.2, 1.83, 6.65], [1.94, 11.86, 10.29], [10.21, 10.4, 4.89], [1.01, 6.01, 12.25], [5.08, 1.82, 4.38], [4.03, 9.46, 3.75], [6.97, 2.31, 8.34], [6.77, 10.77, 7.29], [12.91, 11.91, 12.6]], "Se": [[5.45, 8.3, 1.01], [6.88, 10.59, 3.88], [5.59, 13.72, 5.04], [2.26, 3.84, 13.24], [1.29, 2.84, 9.83], [7.42, 14.05, 8.36], [10.22, 2.68, 6.89], [3.29, 10.37, 6.07], [3.52, 9.27, 9.44], [9.62, 7.79, 4.9], [14.02, 7.05, 14.26], [9.24, 8.3, 1.41], [12.15, 4.36, 12.4], [3.08, 13.91, 7.65], [9.36, 10.65, 7.49], [4.0, 5.54, 3.53], [10.9, 0.32, 9.83], [14.17, 5.92, 3.84], [10.72, 5.36, 8.82], [2.98, 7.46, 13.09], [7.15, 5.05, 5.65], [10.36, 13.37, 13.29], [8.82, 1.77, 3.63], [7.92, 10.68, 13.15], [11.53, 10.98, 10.56], [8.64, 2.19, 13.98], [2.54, 1.1, 4.07], [6.22, 4.78, 12.51], [12.43, 11.5, 5.88], [5.03, 2.2, 10.06], [12.93, 7.74, 10.84], [4.22, 11.59, 13.2], [12.12, 9.31, 3.14], [13.53, 0.67, 7.1], [0.04, 13.7, 10.57], [0.58, 10.9, 8.27], [7.04, 13.69, 1.37], [14.28, 4.48, 7.36], [8.87, 8.09, 10.79], [2.34, 6.89, 6.39], [6.85, 14.01, 12.31], [11.97, 9.96, 14.13], [12.69, 2.37, 4.04], [6.53, 10.88, 9.93], [11.76, 13.16, 2.45], [10.84, 5.02, 1.69], [0.71, 10.25, 11.99]]}}, "density": {"method": "The volume that VASP's r²SCAN+rVV10 gave after the learned potential's quench.", "known_error": "It was about 4% under the measured density in 32 chalcogenide glasses and films.", "g_per_cm3": 5.05}, "thermal_conductivity": {"method": "Calculated by the harmonic theory of Allen and Feldman, in r²SCAN+rVV10 without spin, by our plane-wave PAW DFT code. That relaxed the cell's atoms again at its volume, to 0.003 eV/Å, and found its force constants by perturbation theory, at 300 eV and Γ. They were interpolated to 4×4×4 wavevectors, with the long-ranged forces of the Born charges. A mode's diffusivity sums its couplings to the others by the heat flux, and we gave that sum's delta function a Gaussian's standard deviation of 0.36 meV, which is four spacings of the lower half of the modes. The modes have Bose–Einstein statistics, and the structure is frozen at every temperature. Anharmonicity, the long free paths of sound waves, any electrons' heat and a film's interfaces are left out.", "known_error": "It usually reads low, and it failed its check on changes. For about 35 chalcogenide glasses and films at room temperature, it gave a median of about 0.75 of the measured value, and 0.6 to 1.15 for eight in ten. Most bulk selenides read about 0.7, as did Ge₂Sb₂Te₅, the best-measured film, while one laboratory's films and two Te-rich glasses mostly read high. It followed the changes among bulk Ge–Ga–Se glasses, but among like tellurides it did worse than assuming none. Other temperatures are unchecked, and many such glasses soften or crystallise below 600 K.", "at_300_k_w_per_m_k": 0.17, "along_x_y_and_z_at_300_k_w_per_m_k": [0.16, 0.179, 0.172], "by_temperature_w_per_m_k": {"100 K": 0.151, "150 K": 0.162, "200 K": 0.167, "250 K": 0.169, "300 K": 0.17, "400 K": 0.172, "500 K": 0.172, "600 K": 0.173}}, "dielectric_response": {"method": "Perturbation theory in r²SCAN+rVV10 by our DFT code, on one shifted k-point, with the ions' part from the harmonic modes at Γ. One soft mode can dominate that part in a cell.", "known_error": "These weren't checked against measurements, and defect levels in a quenched cell's gap can inflate them. In 99 chalcogenide cells the electronic constant was a median 6% above that of a method in VASP, and the static one 9%. In this cell, the program warned that the k-points may be too few for this response.", "electronic_dielectric_constant": 11.1, "static_dielectric_constant": 29.0, "mean_born_charges_e": {"S": -2.36, "Sb": 3.18, "Se": -2.06}}, "notes_on_the_results": {"remarks": ["1 of the 6 melts showed Bragg peaks at first, and ended amorphous only when cooled again, faster."]}, "run_times": ["r²SCAN+rVV10 relaxation, perturbation theory with a field and Allen–Feldman sums in our DFT code (100 atoms): 1,102 s on 16 vCPUs (AMD EPYC)."]}